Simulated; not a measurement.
{"subject": "a clean grain boundary", "material": "Rh (fcc)", "boundary": "Σ55 (756)[11-2] symmetric tilt boundary", "method": "Plane-wave PAW DFT in our DFT code, at 0 K, without vibrations or spin–orbit coupling. The cell is a periodic bicrystal of 148 atoms, with two equivalent boundaries about 14 Å apart. r²SCAN relaxed its atoms (to 0.01 eV/Å, from a shaken start in place of the program's test for saddles) and its third vector, with the other two held at r²SCAN's bulk lattice. The boundary's energy is the bicrystal's excess over the perfect crystal, on the same k-points in the plane. The work of separation is the energy to part one boundary into two faces in the same repeat, so it has no plastic work and no larger reconstruction. The faces are as the cut leaves them, and may keep part of the boundary. r²SCAN relaxed the faces on a coarser mesh, and their energy is on the bicrystal's. The values in PBEsol and RPBE are single points on r²SCAN's structures, scaled evenly to each method's own bulk volume. The bicrystal's mesh has 46 k-points, a Gaussian smearing of 0.15 eV is extrapolated to none, and the smooth cutoff's middle is 450 eV in r²SCAN, 450 eV in PBEsol and 450 eV in RPBE. The search for lower electronic states was on for these energies.", "search": "Potentials only proposed the structures. 2,050 trials, many with annealing, varied the grains' slide and the boundary's number of atoms, in one coincidence cell alone. Most ran on the learned potential NEP89, and the learned potential PET-MAD ranked the best. The first two searches, which were independent, ended on the same energy. r²SCAN relaxed 3 candidates, and this is the lowest that ended soundly, or the simplest within 0.003 J/m² plus 0.7% of it. The cut is the weakest that the potential found among 124 flat and wavy ones.", "lab_check": "This sort missed its lab check, of clean boundaries in metals. The median of three of our higher-energy boundaries stood for a polycrystal. The energies were measured hot, and ours are at 0 K. Works of separation are unchecked.", "our_tests": "These are of samples from all our crystals. Of 62 boundaries searched again, about three times as long and from other seeds, 4 fell by 3 to 5% in energy and no other by over 1%. In 30, grains 1.7 times as thick changed the energy by 1.3% on average (at most 6.5%), and the excess volume by 0.03 Å (10% of its mean). Relaxing 13 again, with no symmetry and the program's own tolerances and test for saddles, left 12 within 0.5%, while one grain of the other transformed. On six, VASP's r²SCAN was within 3% of our DFT code's in the work of separation, and in the energy within 4%, or 0.003 J/m² for a twin of 0.02.", "geometry": {"relation": "The upper grain is the lower one turned by 180° about the boundary's normal.", "disorientation_deg": 57.6, "lower_grain's_directions": {"x": "[11-2]", "y": "[-8 10 1]"}, "r²SCAN_lattice_constants_A": [3.801, 3.801, 3.801], "in_series": ["symmetric tilt about [11-2], at 164.5° (the tilt angle, which is 0° on (1-10))"]}, "boundary_energy_J_m2": {"r²SCAN": 1.23, "PBEsol": 1.341, "RPBE": 1.098}, "work_of_separation_J_m2": {"r²SCAN": 3.67, "PBEsol": 3.98, "RPBE": 2.87}, "agreement": "The methods agree on the sign of the boundary's energy, and span 20% of r²SCAN's value. The methods agree on the sign of the work of separation, and span 30% of r²SCAN's value.", "r²SCAN_plain_faces": {"about": "r²SCAN relaxed the perfect crystal's slab, 14 Å thick or more and in its smallest repeat, at the flat cut on this plane that the potential found weakest. Where the grains' planes differ, it's the mean of their two slabs. The work to those faces is the work of that cleaving less the boundary's energy.", "work_of_cleaving_the_perfect_crystal_J_m2": 4.89, "work_of_separation_to_those_faces_J_m2": 3.66}, "r²SCAN_form": {"about": "A bond joins atoms within 3.24 Å. An atom is disturbed if its nearest shells, of twelve or more atoms, lie, as a root mean square, over a tenth of the shortest bond from their places in either grain. A hole's radius is the distance from its middle to the nearest nucleus. Counts are for one boundary.", "excess_volume_A3_per_A2": 0.21, "repeat_in_coincidence_cells": 1, "repeat's_area_A2": 75.7, "the_boundary's_plane_is": "a glide plane", "disturbed_atoms_per_nm2": 31.7, "net_bonds_missing_per_nm2": 10.6, "bonds_cut_in_separation_per_nm2": 42.2, "shortest_distances_A": {"bicrystal": {"Rh–Rh": 2.46}, "bulk": {"Rh–Rh": 2.69}}, "roomiest_hole's_radius_A": {"bicrystal": 2.21, "bulk": 1.9}}, "r²SCAN_sites": {"about": "The 12 most disturbed of the boundary's unlike sites, and then the bulk's.", "columns": ["element", "height_over_the_boundary_A", "in_each_repeat", "bonds", "shortest_bond_A", "mean_bond_A", "voronoi_volume_A3", "bader_charge_e"], "rows": [["Rh", 0.48, 2, 9, 2.46, 2.55, 13.6, 0.0], ["Rh", 1.72, 2, 12, 2.63, 2.79, 15.4, 0.0], ["Rh", 1.43, 2, 11, 2.51, 2.67, 14.1, -0.02], ["Rh", 1.6, 2, 12, 2.53, 2.68, 13.5, -0.02], ["Rh", 1.7, 2, 12, 2.61, 2.72, 14.2, -0.01], ["Rh", 2.15, 2, 11, 2.51, 2.7, 14.7, -0.01], ["Rh", 1.65, 2, 12, 2.64, 2.7, 13.9, -0.01], ["Rh", 1.08, 2, 11, 2.46, 2.72, 14.8, 0.0], ["Rh", 0.53, 2, 11, 2.56, 2.64, 13.8, 0.02], ["Rh", 2.46, 2, 11, 2.54, 2.66, 14.1, -0.01], ["Rh", 0.55, 2, 12, 2.6, 2.8, 15.6, 0.0], ["Rh", 0.56, 2, 12, 2.6, 2.69, 13.7, 0.0], ["Rh", "bulk", null, 12, 2.69, 2.69, 13.7, 0.0]]}, "r²SCAN_other_forms": [{"repeat_in_coincidence_cells": 1, "boundary_energy_J_m2": 1.268, "excess_volume_A3_per_A2": 0.22}, {"repeat_in_coincidence_cells": 1, "boundary_energy_J_m2": 1.354, "excess_volume_A3_per_A2": 0.22}], "r²SCAN_structure": {"about": "The relaxed bicrystal, in Cartesian Å. One boundary lies at z = 13.62, and the other at about 0.", "cell": [[4.655, 0.0, 0.0], [1.552, 16.273, 0.0], [0.0, 0.0, 27.243]], "atoms": ["Rh 3.51 11.94 0.48", "Rh 1.18 10.71 0.53", "Rh 3.55 6.62 0.55", "Rh 3.51 9.34 0.56", "Rh 1.18 8.02 0.61", "Rh 1.27 5.49 1.08", "Rh 3.45 4.06 1.43", "Rh 1.20 2.61 1.60", "Rh 3.53 1.29 1.65", "Rh 2.73 16.21 1.70", "Rh 5.06 14.85 1.72", "Rh 2.70 13.64 2.15", "Rh 5.06 12.30 2.46", "Rh 2.70 10.92 2.66", "Rh 5.03 9.59 2.76", "Rh 2.72 8.26 2.86", "Rh 5.03 6.96 3.05", "Rh 2.71 5.65 3.29", "Rh 5.06 4.31 3.48", "Rh 2.72 2.96 3.69", "Rh 0.38 1.60 3.84", "Rh 2.71 0.27 3.95", "Rh 1.93 15.24 4.13", "Rh 4.26 13.92 4.34", "Rh 1.95 12.59 4.57", "Rh 4.27 11.24 4.76", "Rh 1.94 9.88 4.94", "Rh 4.27 8.56 5.09", "Rh 1.94 7.26 5.27", "Rh 4.27 5.93 5.45", "Rh 1.93 4.60 5.65", "Rh 4.27 3.25 5.82", "Rh 1.94 1.90 5.99", "Rh 4.26 0.59 6.18", "Rh 3.48 15.54 6.32", "Rh 5.81 14.21 6.52", "Rh 3.49 12.88 6.73", "Rh 1.17 11.53 6.90", "Rh 3.50 10.20 7.11", "Rh 1.17 8.87 7.30", "Rh 3.50 7.55 7.44", "Rh 1.17 6.23 7.63", "Rh 3.49 4.88 7.80", "Rh 1.17 3.54 7.97", "Rh 3.49 2.21 8.17", "Rh 1.17 0.88 8.35", "Rh 5.04 15.85 8.53", "Rh 2.72 14.53 8.69", "Rh 5.04 13.17 8.86", "Rh 2.71 11.82 9.05", "Rh 5.05 10.49 9.28", "Rh 2.73 9.17 9.49", "Rh 5.04 7.87 9.67", "Rh 2.73 6.53 9.78", "Rh 5.03 5.18 9.93", "Rh 2.70 3.83 10.14", "Rh 0.39 2.48 10.33", "Rh 2.73 1.18 10.58", "Rh 1.94 16.15 10.76", "Rh 4.28 14.82 10.86", "Rh 1.95 13.49 10.96", "Rh 4.25 12.11 11.16", "Rh 1.96 10.77 11.47", "Rh 4.25 9.56 11.90", "Rh 1.92 8.20 11.92", "Rh 4.23 6.84 11.98", "Rh 1.90 5.53 12.02", "Rh 4.31 4.07 12.19", "Rh 1.84 2.65 12.54", "Rh 1.92 0.11 13.02", "Rh 5.79 15.07 13.06", "Rh 4.21 1.52 13.07", "Rh 3.47 13.70 13.10", "Rh 5.80 12.47 13.14", "Rh 2.70 4.33 14.11", "Rh 5.03 5.57 14.15", "Rh 2.66 9.65 14.17", "Rh 2.69 6.94 14.18", "Rh 5.03 8.25 14.23", "Rh 4.94 10.78 14.70", "Rh 2.76 12.21 15.05", "Rh 5.01 13.66 15.22", "Rh 2.68 14.98 15.27", "Rh 3.48 0.07 15.32", "Rh 1.15 1.42 15.35", "Rh 3.51 2.64 15.77", "Rh 1.14 3.98 16.08", "Rh 3.50 5.35 16.28", "Rh 1.18 6.68 16.38", "Rh 3.49 8.02 16.48", "Rh 1.18 9.32 16.67", "Rh 3.49 10.62 16.91", "Rh 1.15 11.96 17.10", "Rh 3.48 13.32 17.32", "Rh 5.83 14.67 17.46", "Rh 3.49 16.00 17.57", "Rh 4.28 1.03 17.75", "Rh 1.94 2.35 17.96", "Rh 4.26 3.69 18.20", "Rh 1.94 5.04 18.39", "Rh 4.27 6.39 18.56", "Rh 1.93 7.71 18.71", "Rh 4.27 9.02 18.89", "Rh 1.94 10.34 19.08", "Rh 4.27 11.68 19.27", "Rh 1.94 13.02 19.44", "Rh 4.27 14.37 19.61", "Rh 1.95 15.69 19.80", "Rh 2.72 0.73 19.94", "Rh 0.40 2.06 20.14", "Rh 2.72 3.39 20.35", "Rh 5.04 4.74 20.52", "Rh 2.70 6.07 20.73", "Rh 5.03 7.40 20.92", "Rh 2.71 8.72 21.07", "Rh 5.04 10.04 21.26", "Rh 2.71 11.39 21.42", "Rh 5.04 12.73 21.60", "Rh 2.71 14.07 21.79", "Rh 5.04 15.39 21.97", "Rh 1.17 0.43 22.15", "Rh 3.49 1.74 22.31", "Rh 1.17 3.10 22.48", "Rh 3.50 4.45 22.67", "Rh 1.16 5.79 22.90", "Rh 3.48 7.11 23.11", "Rh 1.16 8.41 23.29", "Rh 3.48 9.74 23.40", "Rh 1.17 11.09 23.55", "Rh 3.50 12.45 23.76", "Rh 5.82 13.79 23.95", "Rh 3.48 15.09 24.20", "Rh 4.27 0.12 24.38", "Rh 1.93 1.45 24.48", "Rh 4.25 2.79 24.58", "Rh 1.96 4.16 24.78", "Rh 4.25 5.50 25.09", "Rh 1.96 6.72 25.52", "Rh 4.28 8.07 25.54", "Rh 1.98 9.43 25.60", "Rh 4.30 10.75 25.64", "Rh 1.90 12.20 25.82", "Rh 4.37 13.63 26.16", "Rh 4.28 16.16 26.64", "Rh 0.41 1.20 26.68", "Rh 2.00 14.76 26.70", "Rh 2.73 2.57 26.72", "Rh 0.40 3.80 26.76"]}, "notes_on_the_results": {"doubts": ["In r²SCAN the cleaved cell is spin-polarised."]}, "run_times": ["search for the boundary's low forms, on the learned potential NEP89 (in LAMMPS) and the learned potential PET-MAD, 2 runs: 538 to 552 s each on 16 vCPUs (AMD EPYC, Intel Xeon).", "r²SCAN relaxation of the bulk, in our DFT code (1 atoms): 15 s on 16 vCPUs (AMD EPYC).", "r²SCAN relaxation of one form of the boundary, with single points of it and of the perfect crystal, in our DFT code, 3 runs (144 to 148 atoms): 285 to 851 s each on 32 vCPUs (AMD EPYC).", "r²SCAN single points of the bicrystal and the perfect crystal, in our DFT code, 3 runs (144 to 148 atoms): 1,254 to 2,102 s each on 32 vCPUs (AMD EPYC, AMD EPYC 9755).", "search for the weakest cut, on the learned potential PET-MAD (148 atoms): 183 s on 16 vCPUs (AMD EPYC).", "r²SCAN relaxation and single point of the cleaved cell, in our DFT code (148 atoms): 11,182 s on 32 vCPUs (AMD EPYC).", "PBEsol relaxation of the bulk, in our DFT code (1 atoms): 12 s on 16 vCPUs (AMD EPYC).", "PBEsol single points of the bicrystal and the perfect crystal, in our DFT code (148 atoms): 843 s on 32 vCPUs (AMD EPYC 9755).", "PBEsol single point of the cleaved cell, in our DFT code (148 atoms): 2,790 s on 32 vCPUs (AMD EPYC 9755).", "RPBE relaxation of the bulk, in our DFT code (1 atoms): 13 s on 16 vCPUs (AMD EPYC).", "RPBE single points of the bicrystal and the perfect crystal, in our DFT code (148 atoms): 544 s on 32 vCPUs (Intel Xeon).", "RPBE single point of the cleaved cell, in our DFT code (148 atoms): 3,288 s on 32 vCPUs (AMD EPYC 9755).", "search for the perfect crystal's weakest flat cut, on the learned potential PET-MAD (78 atoms): 48 s on 8 vCPUs (AMD EPYC).", "r²SCAN relaxation and single point of the cleaved cell, in our DFT code (78 atoms): 9,082 s on 16 vCPUs (Intel Xeon)."]}